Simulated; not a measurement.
{"title": "Selective deposition: Hf(NMe₂)₄ [tetrakis(dimethylamido)hafnium] on a layer of the inhibitor ethanedithiol [1,2-ethanedithiol] on amorphous HfO₂ with 6.7 OH per nm²", "layer": {"each_molecule_binds_by": "ethanedithiol + OH* → C₂H₅S₂* + H₂O", "molecules_in_the_full_cell": 4, "molecules_per_nm2": 3.3, "note": "The layer is taken as given here, whether or not it would form and last at a process's temperature. Its groups differ in their H atoms, and by their shortest bonds the cell has 3 C₂H₅S₂ and 1 C₂H₄S₂."}, "notation": "A star marks what is bound to the surface, and an inhibitor's group is written as its formula in square brackets.", "series": [{"series": "Selective deposition: Hf(NMe₂)₄ [tetrakis(dimethylamido)hafnium] on a layer of ethanedithiol [1,2-ethanedithiol] on each surface", "what_changes": "the surface"}, {"series": "Selective deposition: each precursor on a layer of ethanedithiol [1,2-ethanedithiol] on amorphous HfO₂ with 6.7 OH per nm²", "what_changes": "the precursor"}, {"series": "Selective deposition: Hf(NMe₂)₄ [tetrakis(dimethylamido)hafnium] on a layer of each inhibitor on amorphous HfO₂ with 6.7 OH per nm²", "what_changes": "the inhibitor"}], "method": {"slab": "The slab was cut from a glass that the learned potential PET-MAD-S 1.6 quenched from the melt, and that r²SCAN+rVV10 relaxed to zero stress. Its lower part is held, and carries three split water molecules. That potential placed the water, and annealed the slab, and r²SCAN+rVV10 then chose among several forms. Learned potentials proposed the layer's packing. For this record DFT relaxed all but the 49 held atoms of the slab's 133 (Hf₂₈C₈H₃₀S₈O₅₉), in a periodic cell of 11.05 by 10.82 Å at 92° (1.19 nm²) that is 32.5 Å high. Those atoms and that height are the full layer's.", "dft": "Plane-wave PAW DFT, with a cutoff of 540 eV (around which the plane waves fade out), the Γ point alone, Gaussian smearing of 0.01 eV and a dipole correction. Each gas is one molecule in a box, at the same cutoff. Structures were converged on r²SCAN+rVV10's own forces, to 0.05 eV/Å, or at worst 0.1, unless a doubt says otherwise, by our optimiser, in which a learned potential only chooses the next point. Each energy is then a single point with a search for lower electronic states, magnetic ones included. The values in HSE06-D3(BJ), optB88-vdW, rev-vdW-DF2 and ωB97M-V are such single points on r²SCAN+rVV10's structures, and not those methods' own minima or saddles.", "search": "The structures were proposed by the potential PET-MAD (PET-MAD-S 1.6, learned from r²SCAN without spin), with D3(BJ) added. For binding, the whole precursor was dropped on the layer from up to 32 starts, and the lowest were briefly annealed with the layer. A reaction's own start counts as bound too, unless the potential's way in to it has a hump that would hinder it. A lower start behind such a hump is noted, or listed as a reaction if it binds by over 1.8 eV. Each search's energies count from the lowest, in DFT, of a few forms of the layer alone, among them any lower one that it had itself made. These reactions were searched, unless a note says otherwise: the sort that is fastest on the clean face and up to two others, at the roomiest places that the layer leaves, and the likeliest of a few sorts of attack on the inhibitor. For each, the precursor was lowered into the layer from up to 32 starts, held with its bonds half made, and annealed. The lowest structures were climbed to saddles, or scanned along those bonds. Where the top was low, the precursor was also drawn back out by stages, to look for a higher point on its way in. DFT then converged the best path's top and its products, but didn't follow the path between them. A saddle has a negative curvature in DFT along the reacting bonds, and may have soft unstable motions besides. Where none was reached, the top is a structure that springs held, without the springs' energy, which can lie above or below the true saddle. Where the way in has a top too, the values are for the one whose free energy at 500 K is estimated to be higher, and each rate takes whichever is higher by its own method and temperature. One search or more was repeated with springs that keep the face's reacting atoms or the attacked inhibitor in place, as its first path had strayed. That can also bar a real path, such as one that pulls an atom out of the face. A second learned potential also annealed some of the best structures, and its structure is used where DFT found that clearly lower. A lower pose or path, or another reaction altogether, may exist.", "states": "All of these are r²SCAN+rVV10's, unless a key names another method. An atom's number is its place in the cell, and a bonded neighbour is any atom within about 1.3 times the sum of the covalent radii, which at a saddle can be a mere contact. Energies count from the surface before the step, with any arriving gas far away. A slab's gap and edges are those of the whole thin slab at its k-points, surface states and underside included, so they aren't the material's own. The dipole is the whole cell's, and is positive where its positive end is on top. The room above a site is the mean distance to the inhibitors' nearest heavy atom from points 1.5, 3 and 4.5 Å above it, each counted up to 6 Å. Positions are those of the precursor and the atoms that hold it, with the vacuum along +z.", "rates": "Rates are by transition-state theory, from each named method's energies on r²SCAN+rVV10's structures, with a value for each temperature. The spread is the range of the methods' logarithms. rev-vdW-DF2 and optB88-vdW are close kin, so their agreement shows little. Gases are ideal, with their translation, rigid rotation, symmetry number and spin. Calculated vibrations are r²SCAN+rVV10's harmonic ones, of the whole molecule and of the surface's light atoms that it engages. A small imaginary one counts as real, and any under 50 cm⁻¹ is raised to that. Estimated vibrations come from a rule of ours, which turns a gas's rigid motions into soft vibrations and is fitted to calculated ones, so their prefactors are only typical ones. On 919 calculated states, most of them outside that fit, it misses the free energy's thermal part by 12% on average (about 13-fold in a rate at 280 °C), and by far more with bulky ligands, so it's shifted to match a like calculated state where there is one. For a bulky precursor that is bonded or reacting on an insulator's layer, that shift instead comes from fits of ours to how tightly its structure is held, made on about 4,000 calculated states. With each face left out in turn, they miss those states' thermal part by 5% on average (about threefold in a rate at 250 °C). They're less sure in the most crowded states, and at a top that is no saddle. Every site is taken to cover 0.2 nm², to match the calculated one, to ignore its neighbours and to trap each molecule that strikes it while it's empty. Desorption follows from that by detailed balance. “At once” marks a constant over kT/h, about 10¹³ s⁻¹, where this theory fails and no spread is given. A reaction's rate is how fast an unreacted site is converted for good, if that were its only reaction. A product can fall back until its by-product leaves, or until a further step uses it up, which is assumed to take a second. Only the time that a site spends unreacted is counted, so a rate can exceed that step's. The rate includes the wait for a molecule, so it can't exceed the collisions, and methods that all reach that limit may still differ on the barrier. Tunnelling, other conformers and a weakly bound molecule's free gliding are left out, so the spread isn't the whole error. These are single steps on an ideal face, and not rates of growth."}, "known_errors": ["This method's transition states missed our check against measurements: r²SCAN+rVV10 put 18 of 19, mostly of small molecules on silicon and metals, lower against the gas than experiments do, and was off by 0.38 eV on average (76% of their mean size, or 3.7 decades in a rate at 250 °C), and rev-vdW-DF2 by 0.30 eV (59%). A second check judged r²SCAN+rVV10's mean errors by pass marks that we fixed beforehand. Its measurements are mostly of small molecules, and its desorptions mostly of weakly bound ones, near 200 K. The 55 free-energy barriers to desorption from metals were 22% off, mostly too high, which passes, but is no better than guessing one value for all (rev-vdW-DF2 was 30% off, mostly too low, and misses). Without Au and Ag r²SCAN+rVV10's error is 32%, which would miss. The 31 on bare oxides and graphite were 18% off, which passes (rev-vdW-DF2 was 29% off, and misses). The 20 prefactors of desorption were 1.5 decades off, mostly too high, which only just passes, but is no better than guessing one value for all. The 16 free-energy barriers to a first reaction on metals were 26% off, mostly too low, which misses (rev-vdW-DF2 was 26% off, mostly too low, and misses). The 14 free-energy barriers to a layer's decomposition on metals were 51% off, mostly too high, which misses, and is no better than guessing one value for all (rev-vdW-DF2 was 50% off, and misses). The worst was four times too high, in a perfect layer that left its fragments no free site, and 3 more layers gave no value. The 10 chances that a precursor reacts at a collision were 4.2 decades off, too high in 8, which misses, and is no better than guessing one value for all (rev-vdW-DF2 was 4.0 decades off, too high in 8, and misses). About half of those references are our estimates from the dose that saturates a face, whereas the calculation is for its best site. The 12 chances that H₂ or CH₄ reacts at a collision with a metal were 1.6 decades off, too high in 12, which passes (rev-vdW-DF2 was 1.0 decades off, too high in 10, and passes). The 43 full layers' densities were 27% off, which misses. On metals the outcome was right for 42 of 43 molecules that react on heating, and 18 of 27 that leave whole, which misses. Another 5 of its slowest cases hadn't ended. No rate was checked for a precursor of Mo, Ru or Hf, on a native oxide, or for any precursor on a layer.", "The layer is one packing in a small periodic cell, on an ideal slab, and a missing molecule repeats in every cell. A real layer has a range of gaps, and boundaries and dirt, and can spread aside to make room. A co-reactant can also change it, as by hydrolysing a silane's remaining ligands. So these numbers don't say whether a real film grows. No barrier in a layer has been checked against a measurement.", "Forty cases on layers were searched again, from another seed and with twice the effort. In r²SCAN+rVV10, 76 bound states moved by 0.06 eV on average (5% of the binding), and three were lower by 0.2 to 0.9 eV. 126 reactions' tops moved by 0.15 eV (13% of their mean distance from the gas's level): 12 were lower by 0.2 to 1.3 eV, and 14 higher by 0.2 to 1.0. So the fastest rate at 250 °C moved over a hundredfold on 17 of 75 faces. Both searches share their potentials and their rules for sites, and can miss the same path.", "Outside the rates, energies are electronic ones, extrapolated to no smearing, with no zero-point, thermal or entropy terms and no spin–orbit coupling. They hold for this slab and coverage, and the slab's size wasn't varied for this case.", "These are calculated steps on ideal slabs, and no forecast of whether or where a film grows, even where the methods agree. A rule that we built on such steps called 22 of 50 published cases of selective deposition rightly (44%), where always saying “no selectivity” gets 25."], "doubts": ["This is one patch of 1.2 nm² of one glass, whose sites differ from each other and from other patches'."], "on_the_full_layer": {"the_layer_alone": {"room_above_the_roomiest_site_Å": 3.5, "gap_eV": {"r²SCAN+rVV10": 3.56, "HSE06-D3(BJ)": 4.45}, "band_edges_from_the_vacuum_eV": {"r²SCAN+rVV10": {"highest_filled": -5.27, "lowest_empty": -1.7}, "HSE06-D3(BJ)": {"highest_filled": -5.74, "lowest_empty": -1.29}}, "dipole_e_Å": 0.31}, "binding": {"value": {"quantity": "adsorption energy of the whole precursor, which is negative where it binds", "eV": {"r²SCAN+rVV10": -0.86, "HSE06-D3(BJ)": -0.91, "optB88-vdW": -1.04, "rev-vdW-DF2": -0.69, "ωB97M-V": -1.01}, "agreement": "The slab's 5 methods with dispersion agree on the sign, and span 0.35 eV, or 41% of r²SCAN+rVV10's value."}, "held_by": "bonding of its Hf to an inhibitor's S", "shortest_distances_Å": {"its Hf to an inhibitor's S": 3.18}, "height_of_its_Hf_above_the_undisturbed_layer's_highest_heavy_atom_Å": 1.5, "bader_charge_of_the_bound_molecule_e": 0.0}, "reactions": [{"sort": "exchange of its NMe₂ with the face's O–H", "equation": "O–H* + Hf(NMe₂)₄ → O–Hf(NMe₂)₃* + HNMe₂"}, {"sort": "a reaction in which the face's O–H bond parts", "equation": "Hf(NMe₂)₄ → HfC₈H₂₄N₄(H)*, with what it took from the face in brackets"}, {"sort": "an attack at the inhibitor's own S–H", "equation": "[C₂H₄S₂]H* + Hf(NMe₂)₄ → [C₂H₄S₂]Hf(NMe₂)₃* + HNMe₂", "outcome": "DFT converged a saddle, which in the learned potential leads from the whole precursor to the products. On the way in between the inhibitors, the potential found no hump that lay above both its own top of the reaction and a level 1.1 eV under the gas.", "values": [{"quantity": "energy of the saddle, from the layer and the gas apart", "eV": {"r²SCAN+rVV10": -0.59, "HSE06-D3(BJ)": -0.59, "optB88-vdW": -0.71, "rev-vdW-DF2": -0.45, "ωB97M-V": -0.47}, "agreement": "The slab's 5 methods with dispersion agree on the sign, and span 0.26 eV, or 44% of r²SCAN+rVV10's value."}, {"quantity": "barrier, from the bound precursor to the saddle", "eV": {"r²SCAN+rVV10": 0.26, "HSE06-D3(BJ)": 0.32, "optB88-vdW": 0.34, "rev-vdW-DF2": 0.24, "ωB97M-V": 0.54}, "agreement": "The slab's 5 methods with dispersion span 0.30 eV, or 115% of r²SCAN+rVV10's value."}, {"quantity": "reaction energy with all the products on the surface, from the layer and the gas apart", "eV": {"r²SCAN+rVV10": -1.71, "HSE06-D3(BJ)": -1.78, "optB88-vdW": -1.82, "rev-vdW-DF2": -1.5, "ωB97M-V": -1.8}, "agreement": "The slab's 5 methods with dispersion agree on the sign, and span 0.32 eV, or 19% of r²SCAN+rVV10's value."}, {"quantity": "reaction energy with its last product in the gas, from the layer and the gas apart", "eV": {"r²SCAN+rVV10": -0.9, "HSE06-D3(BJ)": -1.03, "optB88-vdW": -0.96, "rev-vdW-DF2": -0.77, "ωB97M-V": -0.93}, "agreement": "The slab's 5 methods with dispersion agree on the sign, and span 0.26 eV, or 29% of r²SCAN+rVV10's value."}], "states": [{"state": "the reaction's top", "energy_eV": -0.59, "lengths_Å": {"H133–N136": 1.57, "Hf134–S128": 2.95, "S128–H133": 1.51, "Hf134–N136": 2.14}, "height_of_its_Hf_above_the_undisturbed_layer's_highest_heavy_atom_Å": 2.3, "bonded_neighbours_Å": {"S128": "H133 1.51, C127 1.84, Hf134 2.95", "H133": "S128 1.51", "Hf134": "N154 2.03, N163 2.04, N145 2.04, N136 2.14, S128 2.95", "N136": "C135 1.45, C137 1.46, Hf134 2.14"}, "bader_charges_e": {"S128": -0.4, "H133": 0.23, "Hf134": 2.43, "N136": -1.22}, "gap_eV": {"r²SCAN+rVV10": 3.04, "HSE06-D3(BJ)": 4.02}, "dipole_e_Å": 0.38}, {"state": "the products on the surface", "energy_eV": -1.71, "lengths_Å": {"H133–N136": 1.02, "Hf134–S128": 2.49, "S128–H133": 3.15, "Hf134–N136": 2.52}, "height_of_its_Hf_above_the_undisturbed_layer's_highest_heavy_atom_Å": 1.6, "bonded_neighbours_Å": {"S128": "C127 1.83, Hf134 2.49", "H133": "N136 1.02", "Hf134": "N154 2.03, N145 2.04, N163 2.06, N136 2.52, S128 2.49", "N136": "H133 1.02, C137 1.47, C135 1.47, Hf134 2.52"}, "bader_charges_e": {"S128": -0.66, "H133": 0.36, "Hf134": 2.38, "N136": -1.08}, "gap_eV": {"r²SCAN+rVV10": 3.22, "HSE06-D3(BJ)": 4.08}, "dipole_e_Å": 0.7}, {"state": "the surface without what leaves", "energy_eV": -0.9, "lengths_Å": {"Hf134–S128": 2.48}, "height_of_its_Hf_above_the_undisturbed_layer's_highest_heavy_atom_Å": 1.5, "bonded_neighbours_Å": {"S128": "C127 1.84, Hf134 2.48", "Hf134": "N145 2.00, N154 2.01, N163 2.02, S128 2.48, C146 2.83"}, "bader_charges_e": {"S128": -0.66, "Hf134": 2.32}, "gap_eV": {"r²SCAN+rVV10": 3.53, "HSE06-D3(BJ)": 4.39}, "dipole_e_Å": 0.54}], "positions_Å": {"the reaction's top": "C127 0.81 7.56 18.98; S128 -0.07 8.19 20.46; H133 1.08 8.80 21.21; Hf134 1.16 7.25 22.97; C135 3.45 9.21 21.93; N136 2.08 9.08 22.39; C137 1.58 10.33 22.96; H138 3.54 9.94 21.11; H139 4.12 9.55 22.73; H140 3.83 8.25 21.56; H141 2.11 10.58 23.89; H142 0.52 10.24 23.19; H143 1.71 11.17 22.27; C144 2.93 4.80 22.30; N145 1.70 5.52 22.02; C146 0.90 4.81 21.04; H147 3.55 4.69 21.40; H148 3.52 5.33 23.05; H149 2.73 3.78 22.68; H150 -0.03 5.35 20.84; H151 0.65 3.80 21.39; H152 1.43 4.70 20.08; C153 3.21 7.88 25.34; N154 2.21 7.07 24.71; C155 1.88 5.91 25.51; H156 3.43 8.76 24.73; H157 4.16 7.33 25.48; H158 2.89 8.23 26.33; H159 1.11 5.30 25.02; H160 2.76 5.26 25.67; H161 1.49 6.19 26.50; C162 -1.05 8.09 24.93; N163 -0.74 7.41 23.69; C164 -1.92 6.81 23.12; H165 -0.14 8.51 25.38; H166 -1.76 8.92 24.77; H167 -1.50 7.41 25.67; H168 -1.68 6.26 22.20; H169 -2.39 6.10 23.82; H170 -2.68 7.56 22.85"}}], "not_searched": ["The clean face's reaction Hf(NMe₂)₄ → Hf(NMe₂)₃* + NMe₂* wasn't searched here."], "rates": {"celsius": [150, 250, 350], "gas_pressure_Pa": 10, "log10_collisions_with_a_site_per_second": [4.1, 4.1, 4.0], "the_whole_molecule": {"vibrations": "estimated", "entropy_of_adsorption_J_per_mol_K_at_250_C_and_1_bar": -252, "desorption": {"log10_rate_constant_per_second": {"r²SCAN+rVV10": [12.0, "at once", "at once"], "rev-vdW-DF2": ["at once", "at once", "at once"], "optB88-vdW": [9.7, 11.9, "at once"], "HSE06-D3(BJ)": [11.3, "at once", "at once"], "ωB97M-V": [10.2, 12.3, "at once"]}}, "log10_share_of_sites_taken_if_it_did_not_react": {"r²SCAN+rVV10": [-7.8, -9.6, -10.8], "rev-vdW-DF2": [-9.9, -11.3, -12.2], "optB88-vdW": [-5.6, -7.8, -9.3], "HSE06-D3(BJ)": [-7.2, -9.1, -10.4], "ωB97M-V": [-6.0, -8.2, -9.6], "spread": [4.3, 3.5, 2.9]}}, "reactions": [{"equation": "O–H* + Hf(NMe₂)₄ → O–Hf(NMe₂)₃* + HNMe₂"}, {"equation": "Hf(NMe₂)₄ → HfC₈H₂₄N₄(H)*, with what it took from the face in brackets"}, {"equation": "[C₂H₄S₂]H* + Hf(NMe₂)₄ → [C₂H₄S₂]Hf(NMe₂)₃* + HNMe₂, where the inhibitor's group is in square brackets", "vibrations": "calculated and estimated", "over_its_transition_state_from_the_bound_molecule": {"log10_prefactor_per_second_at_250_C": 13.7, "arrhenius_activation_energy_eV_at_250_C": {"r²SCAN+rVV10": 0.23, "rev-vdW-DF2": 0.2, "optB88-vdW": 0.3, "HSE06-D3(BJ)": 0.28, "ωB97M-V": 0.5}, "log10_rate_constant_per_second": {"r²SCAN+rVV10": [11.0, 11.5, 11.9], "rev-vdW-DF2": [11.3, 11.8, 12.1], "optB88-vdW": [10.1, 10.8, 11.3], "HSE06-D3(BJ)": [10.3, 11.0, 11.4], "ωB97M-V": [7.7, 8.9, 9.7], "spread": [3.6, 2.9, 2.4]}}, "log10_reverse_rate_constant_per_second": {"r²SCAN+rVV10": [1.8, 4.1, 5.7], "rev-vdW-DF2": [2.7, 4.8, 6.2], "optB88-vdW": [1.9, 4.2, 5.7], "HSE06-D3(BJ)": [1.0, 3.4, 5.1], "ωB97M-V": [-0.6, 2.1, 4.0], "spread": [3.3, 2.7, 2.2]}, "desorption_of_its_by_product": {"log10_prefactor_per_second_at_250_C": 18.2, "arrhenius_activation_energy_eV_at_250_C": {"r²SCAN+rVV10": 0.7, "rev-vdW-DF2": 0.61, "optB88-vdW": 0.74, "HSE06-D3(BJ)": 0.64, "ωB97M-V": 0.76}, "log10_rate_constant_per_second": {"r²SCAN+rVV10": [9.9, 11.5, 12.6], "rev-vdW-DF2": [10.9, 12.3, "at once"], "optB88-vdW": [9.3, 11.0, 12.2], "HSE06-D3(BJ)": [10.6, 12.0, 13.0], "ωB97M-V": [9.2, 10.9, 12.1], "spread": [1.7, 1.4, null]}}, "log10_chance_that_a_colliding_molecule_reacts_before_it_leaves": {"r²SCAN+rVV10": [-1.0, -2.2, -3.0], "rev-vdW-DF2": [-2.7, -3.6, -4.2], "optB88-vdW": [-0.1, -1.1, -2.1], "HSE06-D3(BJ)": [-1.0, -2.2, -3.0], "ωB97M-V": [-2.4, -3.4, -4.0], "spread": [2.6, 2.5, 2.1]}, "log10_rate_per_site_per_second_if_it_were_the_only_reaction": {"r²SCAN+rVV10": [3.1, 1.9, 1.0], "rev-vdW-DF2": [1.5, 0.5, -0.1], "optB88-vdW": [4.0, 3.0, 2.0], "HSE06-D3(BJ)": [3.1, 1.9, 1.0], "ωB97M-V": [1.7, 0.7, 0.0], "spread": [2.5, 2.5, 2.1]}}]}}, "on_the_layer_with_one_molecule_missing": {"the_layer_alone": {"room_above_the_roomiest_site_Å": 3.5, "gap_eV": {"r²SCAN+rVV10": 3.54, "HSE06-D3(BJ)": 4.39}, "band_edges_from_the_vacuum_eV": {"r²SCAN+rVV10": {"highest_filled": -5.07, "lowest_empty": -1.53}, "HSE06-D3(BJ)": {"highest_filled": -5.54, "lowest_empty": -1.15}}, "dipole_e_Å": 0.43}, "binding": {"notes_on_the_results": {"doubts": ["No sound bound state of the whole precursor was found, but a pose reacted as DFT relaxed it."]}}, "reactions": [{"sort": "exchange of its NMe₂ with the face's O–H", "equation": "O–H* + Hf(NMe₂)₄ → O–Hf(NMe₂)₃* + HNMe₂"}, {"sort": "a reaction in which the face's O–H bond parts", "equation": "Hf(NMe₂)₄ → HfC₈H₂₄N₄(H)*, with what it took from the face in brackets"}, {"sort": "an attack at the inhibitor's own S–H", "equation": "[C₂H₄S₂]H* + Hf(NMe₂)₄ → [C₂H₄S₂]Hf(NMe₂)₃* + HNMe₂", "outcome": "DFT converged a saddle, which in the learned potential leads from the whole precursor to the products. On the way in between the inhibitors, the potential found no hump that lay above both its own top of the reaction and a level 1.1 eV under the gas.", "values": [{"quantity": "energy of the saddle, from the layer and the gas apart", "eV": {"r²SCAN+rVV10": -0.76, "HSE06-D3(BJ)": -0.79, "optB88-vdW": -1.0, "rev-vdW-DF2": -0.65, "ωB97M-V": -0.73}, "agreement": "The slab's 5 methods with dispersion agree on the sign, and span 0.35 eV, or 46% of r²SCAN+rVV10's value."}, {"quantity": "reaction energy with all the products on the surface, from the layer and the gas apart", "eV": {"r²SCAN+rVV10": -1.47, "HSE06-D3(BJ)": -1.54, "optB88-vdW": -1.68, "rev-vdW-DF2": -1.3, "ωB97M-V": -1.64}, "agreement": "The slab's 5 methods with dispersion agree on the sign, and span 0.38 eV, or 26% of r²SCAN+rVV10's value."}, {"quantity": "reaction energy with its last product in the gas, from the layer and the gas apart", "eV": {"r²SCAN+rVV10": -0.79, "HSE06-D3(BJ)": -0.92, "optB88-vdW": -0.93, "rev-vdW-DF2": -0.71, "ωB97M-V": -0.88}, "agreement": "The slab's 5 methods with dispersion agree on the sign, and span 0.22 eV, or 28% of r²SCAN+rVV10's value."}], "states": [{"state": "the reaction's top", "energy_eV": -0.76, "lengths_Å": {"H108–N129": 1.54, "Hf127–S103": 2.95, "S103–H108": 1.51, "Hf127–N129": 2.13}, "height_of_its_Hf_above_the_undisturbed_layer's_highest_heavy_atom_Å": 1.9, "bonded_neighbours_Å": {"S103": "H108 1.51, C102 1.83, Hf127 2.95", "H108": "S103 1.51, Hf127 2.34", "Hf127": "N138 2.04, N156 2.04, N147 2.05, N129 2.13, H108 2.34, S103 2.95", "N129": "C130 1.45, C128 1.45, Hf127 2.13"}, "bader_charges_e": {"S103": -0.38, "H108": 0.25, "Hf127": 2.42, "N129": -1.23}, "gap_eV": {"r²SCAN+rVV10": 2.89, "HSE06-D3(BJ)": 3.87}, "dipole_e_Å": 0.17}, {"state": "the products on the surface", "energy_eV": -1.47, "lengths_Å": {"H108–N129": 1.02, "Hf127–S103": 2.65, "S103–H108": 2.34, "Hf127–N129": 2.38}, "height_of_its_Hf_above_the_undisturbed_layer's_highest_heavy_atom_Å": 1.8, "bonded_neighbours_Å": {"S103": "C102 1.84, Hf127 2.65", "H108": "N129 1.02", "Hf127": "N156 2.03, N138 2.03, N147 2.07, N129 2.38, S103 2.65", "N129": "H108 1.02, C128 1.47, C130 1.47, Hf127 2.38"}, "bader_charges_e": {"S103": -0.63, "H108": 0.4, "Hf127": 2.4, "N129": -1.14}, "gap_eV": {"r²SCAN+rVV10": 2.68, "HSE06-D3(BJ)": 3.65}, "dipole_e_Å": -0.07}, {"state": "the surface without what leaves", "energy_eV": -0.79, "lengths_Å": {"Hf127–S103": 2.48}, "height_of_its_Hf_above_the_undisturbed_layer's_highest_heavy_atom_Å": 1.7, "bonded_neighbours_Å": {"S103": "C102 1.84, Hf127 2.48", "Hf127": "N147 2.01, N156 2.01, N138 2.01, S103 2.48"}, "bader_charges_e": {"S103": -0.65, "Hf127": 2.33}, "gap_eV": {"r²SCAN+rVV10": 3.37, "HSE06-D3(BJ)": 4.28}, "dipole_e_Å": 0.42}]}, {"sort": "the reaction of a pose as DFT relaxed it", "equation": "Hf(NMe₂)₄ → its products* (H–N formed)"}], "not_searched": ["The clean face's reaction Hf(NMe₂)₄ → Hf(NMe₂)₃* + NMe₂* wasn't searched here."], "rates": {"celsius": [150, 250, 350], "gas_pressure_Pa": 10, "log10_collisions_with_a_site_per_second": [4.1, 4.1, 4.0], "reactions": [{"equation": "O–H* + Hf(NMe₂)₄ → O–Hf(NMe₂)₃* + HNMe₂"}, {"equation": "Hf(NMe₂)₄ → HfC₈H₂₄N₄(H)*, with what it took from the face in brackets"}, {"equation": "[C₂H₄S₂]H* + Hf(NMe₂)₄ → [C₂H₄S₂]Hf(NMe₂)₃* + HNMe₂, where the inhibitor's group is in square brackets", "vibrations": "estimated", "log10_rate_per_site_per_second_if_it_were_the_only_reaction": {"r²SCAN+rVV10": [4.1, 3.4, 2.4], "rev-vdW-DF2": [3.8, 2.5, 1.6], "optB88-vdW": [4.1, 4.1, 3.9], "HSE06-D3(BJ)": [4.1, 3.7, 2.7], "ωB97M-V": [4.1, 3.2, 2.2], "spread": [0.3, 1.6, 2.3]}}, {"equation": "Hf(NMe₂)₄ → its products* (H–N formed)"}]}}, "run_times": ["annealing of the layer with the learned potential PET-MAD and D3(BJ), 2 runs (126 to 133 atoms): 405 to 431 s each on 16 vCPUs (AMD EPYC).", "search for the precursor's poses on the layer with the learned potential PET-MAD and D3(BJ), 2 runs (163 to 170 atoms): 955 to 1,165 s each on 16 vCPUs (AMD EPYC).", "search for the precursor's reaction in the layer with the learned potential PET-MAD and D3(BJ), 8 runs (163 to 170 atoms): 2,290 to 4,936 s each on 16 vCPUs (AMD EPYC, Intel Xeon).", "r²SCAN+rVV10 relaxation of a molecule in the DFT code, with the learned potential PET-MAD choosing the steps (37 atoms): 101 s on 16 vCPUs (AMD EPYC).", "r²SCAN+rVV10 single point of a molecule in the DFT code, with a search for lower electronic states (37 atoms): 54 s on 16 vCPUs (AMD EPYC).", "r²SCAN+rVV10 relaxation, with the learned potential PET-MAD choosing the steps, 24 runs (126 to 170 atoms): 65 to 1,102 s each on 16 vCPUs (AMD EPYC, Intel Xeon).", "anneals by molecular dynamics, and relaxations with a learned potential, and not DFT, 9 runs (163 to 170 atoms): 64 to 185 s each on one shared H100.", "r²SCAN+rVV10 single point, with a search for lower electronic states, 20 runs (126 to 170 atoms): 129 to 638 s each on 16 vCPUs (AMD EPYC, Intel Xeon).", "r²SCAN+rVV10 search for a saddle in the DFT code, with the learned potential PET-MAD choosing the steps, 10 runs (163 to 170 atoms): 251 to 875 s each on 16 vCPUs (AMD EPYC, Intel Xeon).", "r²SCAN+rVV10 relaxation of a molecule in the DFT code, with the learned potential PET-MAD choosing the steps (10 atoms): 20 s on 8 vCPUs (AMD EPYC).", "r²SCAN+rVV10 single point of a molecule in the DFT code, with a search for lower electronic states (10 atoms): 21 s on 8 vCPUs (AMD EPYC).", "rev-vdW-DF2 single point, with a search for lower electronic states, 2 runs (126 to 133 atoms): 63 to 69 s each on 16 vCPUs (AMD EPYC).", "optB88-vdW single point, with a search for lower electronic states, 2 runs (126 to 133 atoms): 73 to 154 s each on 16 vCPUs (AMD EPYC, Intel Xeon).", "HSE06-D3(BJ) single point, with a search for lower electronic states, 2 runs (126 to 133 atoms): 382 to 1,530 s each on 16 vCPUs (AMD EPYC, Intel Xeon).", "ωB97M-V single point, with a search for lower electronic states, 2 runs (126 to 133 atoms): 2,566 to 2,636 s each on 16 vCPUs (AMD EPYC).", "rev-vdW-DF2 single point of a molecule in the DFT code, with a search for lower electronic states (37 atoms): 31 s on 16 vCPUs (AMD EPYC).", "optB88-vdW single point of a molecule in the DFT code, with a search for lower electronic states (37 atoms): 23 s on 16 vCPUs (AMD EPYC).", "HSE06-D3(BJ) single point of a molecule in the DFT code, with a search for lower electronic states (37 atoms): 22 s on one H200.", "ωB97M-V single point of a molecule in the DFT code, with a search for lower electronic states (37 atoms): 55 s on one H200.", "rev-vdW-DF2 single point of a molecule in the DFT code, with a search for lower electronic states (10 atoms): 14 s on 8 vCPUs (AMD EPYC).", "optB88-vdW single point of a molecule in the DFT code, with a search for lower electronic states (10 atoms): 15 s on 8 vCPUs (AMD EPYC).", "HSE06-D3(BJ) single point of a molecule in the DFT code, with a search for lower electronic states (10 atoms): 18 s on 8 vCPUs (AMD EPYC).", "ωB97M-V single point of a molecule in the DFT code, with a search for lower electronic states (10 atoms): 42 s on 8 vCPUs (AMD EPYC).", "rev-vdW-DF2 single points on 9 structures in the DFT code, with a search for lower electronic states, 2 runs (163 to 170 atoms): 1,139 to 1,707 s each on 16 vCPUs (AMD EPYC).", "optB88-vdW single points on 9 structures in the DFT code, with a search for lower electronic states, 2 runs (163 to 170 atoms): 822 to 1,731 s each on 16 vCPUs (AMD EPYC, Intel Xeon).", "HSE06-D3(BJ) single points on 9 structures in the DFT code, with a search for lower electronic states, 2 runs (163 to 170 atoms): 9,260 to 14,853 s each on 16 vCPUs (AMD EPYC, Intel Xeon).", "ωB97M-V single points on 9 structures in the DFT code, with a search for lower electronic states, 2 runs (163 to 170 atoms): 24,259 to 24,733 s each on 16 vCPUs (AMD EPYC, Intel Xeon).", "r²SCAN+rVV10 force constants by finite differences in the DFT code, 5 runs (37 to 170 atoms): 277 to 3,471 s each on 16 vCPUs (AMD EPYC, Intel Xeon)."]}